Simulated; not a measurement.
{"formula": "Tl3LaPu2Te6", "space_group": "C2/m", "property": "Bader charges", "method": {"name": "r²SCAN+rVV10, with Bader's analysis of the density", "program": "our DFT code", "known_error": "In our tests on over 100 crystals, our DFT code's and VASP's mean charges of an element differed by 0.01 e in the median, and by about 0.3 e at most, in perchlorates, where our DFT code's match a calculation with all the electrons."}, "notes": ["A Bader charge is not an oxidation state: in a salt it's usually smaller, and in an alloy it also counts how the atoms share the space.", "Our own script averages the atoms' charges, and gives any maximum of the density on a bond between two like atoms of a non-metal or metalloid to those atoms.", "The values leave out spin–orbit coupling.", "The remaining notes are on the crystal's structure and ground state.", "A partly filled 5f shell has several states in r²SCAN, and a calculation can end in one that is up to 0.1 eV per atom above the lowest, with another gap and another ranking of the magnetic orders.", "With moments on an open 5f shell, the gap in r²SCAN+rVV10 was typically one to two thirds of HSE06's in our tests, both without spin–orbit coupling, which may narrow them.", "r²SCAN+rVV10 can choose the wrong magnetic order, or give one to a crystal that really has none."], "caution": "The crystal's structure or ground state is in some doubt; see the notes after the results.", "structure": {"cell": {"a": 7.866, "b": 13.769, "c": 8.44, "beta": 108.44}, "sites": [["Tl", "2a", 0, 0, 0], ["Tl", "4g", 0, 0.335, 0], ["La", "2d", 0, 0.5, 0.5], ["Pu", "4h", 0, 0.1672, 0.5], ["Te", "4i", 0.2322, 0, 0.719], ["Te", "8j", 0.244, 0.3304, 0.722]], "relaxed_in": "r²SCAN+rVV10", "starting_structure": "a calculated one from the Alexandria database"}, "values": {"mean_charges_e": {"Tl": 0.49, "La": 1.72, "Pu": 1.59, "Te": -1.06}, "mean_basin_volumes_Å3": {"Tl": 32.6, "La": 23.7, "Pu": 23.6, "Te": 44.1}}, "ground_state": {"method": "r²SCAN+rVV10", "program": "our DFT code", "energy_above_hull_meV_per_atom": 0, "magnetic_order": "antiferromagnetic"}, "notes_on_the_results": {"notes": ["The remaining notes are on the crystal's structure and ground state.", "The ground state's moments on plutonium are the spins alone, without the orbital moments that spin–orbit coupling brings. The real moments on plutonium, and their order, may be quite different, or they may vanish.", "The ground state's band edges weren't searched for again with spin–orbit coupling, so its gap with that may be too wide."]}, "run_times": {"this_property": ["Our DFT code, r²SCAN+rVV10 single point with Bader charges (24 atoms, 48 k-points, spin-polarised): 2.5 min on 16 vCPUs (Intel Xeon)."]}}